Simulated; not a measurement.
{"formula": "PtCuSb4", "space_group": "P2_1/c", "property": "Mössbauer parameters", "of": {"nucleus": "121Sb"}, "method": {"name": "r²SCAN", "program": "dft", "known_error": "In our tests its isomer shifts missed 16 measured ones by 0.5 mm/s on average, and its quadrupole couplings missed 83 measured ones of various elements, three of them Sb's, by 10% in the median."}, "notes": ["The parameters are for atoms at rest. Velocities are for the γ ray of 37.13 keV. The coupling is eQVzz, for the ground level's tabulated quadrupole moment Q of −543 mb (Stone, IAEA, INDC(NDS)-0833, 2021). A site's number counts its element's sites in the structure's order.", "The isomer shift is against InSb, from the density at the nucleus by a straight line that is fitted to the measured shifts of 16 sites. In our tests that line put InSb itself at +0.47 mm/s, and not at zero. How well it ranks similar crystals hasn't been tested.", "Spin–orbit coupling is left out, which can move the gradients at and beside Pt and Sb. In our tests it moved some heavy elements' by next to nothing, and Bi's in Bi₂Se₃ by over half.", "Where the asymmetry is near 1, the signs and Vzz's axis say little."], "caution": "Some of these results are doubtful; see the notes after them.", "structure": {"cell": {"a": 6.469, "b": 6.501, "c": 6.495, "beta": 89.76}, "sites": [["Pt", "2a", 0, 0, 0], ["Cu", "2d", 0.5, 0, 0.5], ["Sb", "4e", 0.1278, 0.1249, 0.6257], ["Sb", "4e", 0.3744, 0.6302, 0.6268]], "relaxed_in": "r²SCAN", "starting_structure": "a calculated one from the Alexandria database"}, "values": {"sites": {"Sb1": {"isomer_shift_mm_per_s": -0.98, "quadrupole_coupling_mm_per_s": -1.99, "Vzz_1e21_V_per_m2": 4.53, "asymmetry": 0.86, "Vzz_axis": "at 62° to its shortest bond (to Cu)"}, "Sb2": {"isomer_shift_mm_per_s": -1.57, "quadrupole_coupling_mm_per_s": 2.14, "Vzz_1e21_V_per_m2": -4.87, "asymmetry": 0.51, "Vzz_axis": "towards a neighbouring Pt"}}, "mean_isomer_shift_mm_per_s": -1.27}, "ground_state": {"method": "r²SCAN", "program": "dft", "energy_above_hull_meV_per_atom": 74, "magnetic_order": "none"}, "notes_on_the_results": {"notes": ["At Sb1, a coarser mesh of k-points changes the quadrupole coupling by 0.11 mm/s.", "At Sb2, a coarser mesh of k-points changes the quadrupole coupling by 0.12 mm/s.", "By Löwdin's projections, Sb1's valence shell holds 1.75 s and 3.31 p electrons, of which the p orbital along the axis of Vzz holds 1.03 electrons, and the two across it 1.14 each on average; Sb2's valence shell holds 1.79 s and 3.34 p electrons, of which the p orbital along the axis of Vzz holds 1.16 electrons, and the two across it 1.09 each on average. These counts move charge from anions to cations, so they compare only between sites with like neighbours, and to about 0.03 electron. In our tests an imbalance of under 0.2 electron followed the gradient poorly. In a few test crystals an s electron was worth about −19 mm/s of shift, and a p electron +1."]}, "run_times": {"this_property": ["r²SCAN single point with electric field gradients, 2 runs (12 atoms): 17 s (686 k-points) and 24 s (320 k-points) on 16 vCPUs.", "r²SCAN single point (12 atoms, 320 k-points): 16 s on 16 vCPUs (AMD EPYC).", "Together these used 15 vCPU-minutes."]}}